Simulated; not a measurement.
{"formula": "Sc10Ga3Ge3", "space_group": "P-62m", "property": "relaxed structure and formation energy", "method": {"name": "r²SCAN", "program": "dft", "known_error": "On alloys and other crystals with few anions or none in our tests, it missed measured formation enthalpies by 0.05 eV per atom and volumes by 1.5% on average. Its competing phases and elements may have used any of our builds. Put on one zero, their energies agreed within 0.13 meV per atom in nine of ten, but about one magnetic run in fifty ended in another state."}, "notes": ["A learned potential took the relaxation's first steps, and DFT finished it. No distortion of lower symmetry was looked for, except any that an order of spins or orbitals brings, so the crystal may be unstable against one.", "The hull is built from a list of measured and predicted phases of these elements, in the same method. Most of those were relaxed by a learned potential and then loosely by DFT, which in a few left the potential's cell as it was.", "In our tests the cohesive energies of 22 transition metals missed by 0.4 eV per atom on average, and a compound carries its elements' errors in proportion.", "The states at the Fermi level are averaged over about 0.1 eV.", "A label such as Sc1 counts that element's sites, in the structure's order.", "The formation energy is relative to hcp Sc (ferromagnetic in r²SCAN, unlike the real metal; the moments lower that metal by about 40 meV per Sc atom), α-Ga and diamond Ge.", "Our list of phases has no other structure of this formula, so none was compared."], "caution": "Some of these results are doubtful; see the notes after them.", "values": {"formation_energy_eV_per_atom": -0.762, "energy_above_hull_meV_per_atom": 0, "cohesive_energy_eV_per_atom": 4.54, "band_gap_eV": 0.0, "states_at_fermi_level_per_eV_per_atom": 0.48, "unenhanced_sommerfeld_coefficient_mJ_per_K2_per_mol_of_atoms": 1.13, "density_g_per_cm3": 4.42, "volume_Å3_per_atom": 20.58, "magnetic_order": "ferromagnetic", "kind_of_order_is_decided_in_this_method": false, "net_moment_μB_per_formula_unit": 0.47, "dimensions_of_bonding": 3, "is_polar": false, "nearest_neighbours_Å": {"Sc–Ge": 2.75, "Sc–Ga": 2.76}, "neighbours": {"Sc1": "3 Ga (2 at 2.76 and 1 at 2.88 Å), 2 Ge at 3.24 Å and 10 Sc (2 at 3.34, 4 at 3.42 and 4 at 3.56 Å)", "Sc2": "3 Ge (2 at 2.75 and 1 at 2.89 Å), 2 Ga at 3.24 Å and 10 Sc (2 at 3.34, 4 at 3.44 and 4 at 3.56 Å)", "Sc3": "3 Ga at 2.85 Å, 3 Ge at 2.88 Å and 8 Sc (2 at 2.95 to 3.04 and 6 at 3.42 to 3.44 Å)", "Ga": "9 Sc (7 at 2.76 to 2.88 and 2 at 3.24 Å)", "Ge": "9 Sc (7 at 2.75 to 2.89 and 2 at 3.24 Å)"}, "shortest_distances_of_other_pairs_Å": {"Ga–Ge": 3.42}, "lowest_mixture_of_other_formulas": [{"formula": "Sc5Ge3", "space_group": "P6_3/mcm", "share_of_atoms": 0.5, "formation_energy_eV_per_atom": -0.919, "structure_is_from": "the Materials Project"}, {"formula": "Sc3Ga2", "space_group": "I4/mcm", "share_of_atoms": 0.312, "formation_energy_eV_per_atom": -0.643, "structure_is_from": "the Materials Project"}, {"formula": "Sc2Ga", "space_group": "P6_3/mmc", "share_of_atoms": 0.188, "formation_energy_eV_per_atom": -0.543, "structure_is_by_analogy": true}], "energy_above_that_mixture_meV_per_atom": 0}, "structure": {"cell": {"a": 7.966, "c": 5.992}, "sites": [["Sc", "3f", 0.2419, 0, 0], ["Sc", "3g", 0.7582, 0, 0.5], ["Sc", "4h", "1/3", "2/3", 0.2465], ["Ga", "3f", 0.6034, 0, 0], ["Ge", "3g", 0.3956, 0, 0.5]], "relaxed_in": "r²SCAN", "before_relaxation": {"source": "a guess, made by putting other elements into another crystal's structure, and relaxing or resizing it with learned potentials", "space_group": "P-62m", "cell": {"a": 7.948, "c": 6.029}, "sites": [["Sc", "3f", 0.2426, 0, 0], ["Sc", "3g", 0.7593, 0, 0.5], ["Sc", "4h", "1/3", "2/3", 0.247], ["Ga", "3f", 0.6041, 0, 0], ["Ge", "3g", 0.3964, 0, 0.5]]}}, "notes_on_the_results": {"notes": ["The relaxed crystal is itself among the listed phases, one built by analogy with a form of Sc₁₀Ga₃Sb₃.", "The magnetic order is undecided, since the lowest states are too close to rank with confidence. DFT often gives a metal weak moments that the real one lacks, so this one's may not be real."]}, "run_times": {"relaxation_and_ground_state": ["The learned potential PET-MAD, first guess at the structure, which DFT may not use (16 atoms): 11 s on 4 vCPUs (AMD EPYC).", "r²SCAN single point, 4 runs (16 atoms): from 15 s (175 k-points, light settings) to 44 s (36 k-points, spin-polarised) on 4 vCPUs (AMD EPYC), summing to 2.3 min.", "r²SCAN single point, 10 runs: from 14 s (16 atoms, 441 k-points) to 5.0 min (32 atoms, 144 k-points, spin-polarised, light settings) on 16 vCPUs (AMD EPYC), summing to 14 min.", "r²SCAN relaxation (16 atoms, 150 k-points, spin-polarised, 5 steps): 39 s on 16 vCPUs (AMD EPYC).", "r²SCAN single point with band energies (16 atoms, 441 k-points, bands at 92 k-points, spin-polarised): 50 s on 16 vCPUs (AMD EPYC).", "Together these used 4.4 vCPU-hours."]}}